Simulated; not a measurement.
{"material": "amorphous Ga₀.₈Zr₀.₂O₁.₆ on SiGe₃", "family": "amorphous insulators on silicon, germanium and other cubic channels", "design": {"channel": "SiGe3", "host": "Ga", "guest": "Zr", "share": 0.2, "nitrogen": 0}, "what": "band alignment of amorphous Ga₀.₈Zr₀.₂O₁.₆ and SiGe₃(001), as the mean of 10 stacks", "method": "A stack is periodic, with two abrupt interfaces on SiGe₃(001), and has no native oxide, interlayer, hydrogen or fixed charge. The insulator has just enough extra anions to take the electrons of the faces' cut bonds. The channel is an unstrained, ordered cell of eight atoms, and not a random alloy. The insulator was melted and quenched between the faces by the learned potential PET-MAD, with every mass set to 25 u, under restraints that keep the channel whole, its back bonds free of anions, the anions apart and the film unpolarised. Then r²SCAN relaxed it for up to about eight steps at one k-point, with the channel's inner planes held, and lined up the two sides by the potentials at their atoms. The insulator's edges are medians over 6 cells of the glass alone, which PET-MAD quenched and r²SCAN relaxed. They are from PBE0 with 1/ε∞ of exact exchange, in one snapshot of PET-MAD's zero-point and 300 K vibrations. The channel's edges are HSE06's at r²SCAN's lattice, with the valence edge raised as spin–orbit coupling raises r²SCAN's. The code is our DFT code, but for the channel's lattice and spin–orbit shift and the glass's ε∞, which are VASP's. The optical permittivity is from r²SCAN in VASP.", "check_against_measurements": {"summary": "This method failed its check, against internal photoemission from one group on 12 channels and photoemission from seven groups on silicon. Between channels, a change in the insulator's conduction edge over the channel's valence edge was 0.68 eV off (root mean square), where 0.5 was allowed and predicting no change gives 0.70. A change of insulator was 0.69 eV off for electrons, against 0.64, and 0.87 for holes, against 0.92. Without silica, both were about twice as far off as predicting no change. Against internal photoemission, the conduction edges of insulators other than silica lay 0.5 eV too low on silicon, on average, and 0.5 eV too high on germanium. Barriers for holes were 0.7 eV too high on average, and Al₂O₃'s and HfO₂'s on silicon 0.9 to 2.3 eV too high. Nine of the alloy channels weren't compared, SiGe among them. The channel's gap, which the barrier for electrons subtracts, is unchecked, as are the density, the permittivity and the bonds.", "properties": {}}, "caveats": ["The potential feels no long-range field, and it sets where the ions near the interface end up, and so the interface's dipole. Melting eight pairs again in r²SCAN moved their mean barriers by up to 0.7 eV, and the standard errors leave that out.", "A stack has a gap if r²SCAN gives it over 0.3 eV at its one k-point. The others are averaged in, and the mean is unsound if they are the majority.", "By our own rule, a cell is partly crystallised if its cations' strongest Bragg peak is over half a perfect crystal's. Glassy ones have 0.15 to 0.4 of it, and some lie between.", "The hybrid's gaps of these glasses can miss those of real films by about 2 eV either way. Silica's is 9.9 eV against a measured 8.9 (Afanas'ev and Stesmans, 2000)."], "percent_of_stacks_with_a_gap": 90.0, "channel_gap_ev": 0.817, "values": {"electron_barrier_ev": 0.645, "hole_barrier_ev": 3.663, "insulator_gap_ev": 5.125, "density_g_cm3": 4.921, "optical_permittivity": 3.559}, "standard_errors_of_sampling": {"electron_barrier_ev": 0.098, "hole_barrier_ev": 0.078, "insulator_gap_ev": 0.087, "density_g_cm3": 0.061, "optical_permittivity": 0.035}, "standard_deviation_between_stacks_ev": 0.225, "with_the_glass_edges_from": {"r2scan": {"electron_barrier_ev": -0.056, "hole_barrier_ev": 2.428}, "hse06": {"electron_barrier_ev": 0.298, "hole_barrier_ev": 3.207}, "dielectric_dependent_pbe0_at_rest": {"electron_barrier_ev": 0.754, "hole_barrier_ev": 3.796}}, "partly_crystallised_but_counted_with_the_rest": {"stacks": "0 of 10", "cells_of_the_glass": "0 of 6"}, "definitions": "The barrier for holes is the channel's valence edge less the insulator's, and that for electrons is the insulator's conduction edge less the channel's. By our own rule, the glass's valence edge passes over one filled level for every 20 anions, which in oxides usually puts it 0.2 to 0.7 eV under the highest, and with nitrogen can put it further. Its conduction edge passes over up to as many empty levels that are spread over fewer than ten atoms.", "run_times": ["r²SCAN and HSE06 on the channel's crystal in our DFT code (8 atoms): 227 s on 16 vCPUs (AMD EPYC).", "melt, quench and vibrations of the glass with PET-MAD, 6 runs (117 atoms): 2,547 to 2,969 s each on 4 vCPUs (AMD EPYC).", "r²SCAN relaxation of the glass in our DFT code, 6 runs (117 atoms): 190 to 483 s each on 16 vCPUs (AMD EPYC, Intel Xeon).", "levels of the glass in our DFT code, once with HSE06 and twice with dielectric-dependent PBE0, 6 runs (117 atoms): 322 to 690 s each on 16 vCPUs (AMD EPYC, Intel Xeon).", "melt and quench of the insulator on the channel with PET-MAD, 10 runs (247 atoms): 619 to 1,587 s each on 16 vCPUs (AMD EPYC, Intel Xeon).", "r²SCAN relaxation of the stack in our DFT code, 10 runs (247 atoms): 268 to 1,060 s each on 16 vCPUs (Intel Xeon)."]}